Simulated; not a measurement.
{"formula": "Al(IO3)3", "space_group": "P6_3", "property": "Seebeck coefficient against doping and temperature", "of": {"carriers": "holes"}, "method": {"name": "Boltzmann equation at a constant relaxation time, on HSE06's bands with spin–orbit coupling, as our own script fitted them to its levels and r²SCAN's", "program": "The DFT code and BoltzTraP2 26.3.1", "known_error": "In our only tests with gaps over 1 eV in r²SCAN, on three oxides and TiCoSb, whose gaps reach 2.2 eV, it fell short of all 14 measured coefficients, typically by a third."}, "notes": ["BoltzTraP2 interpolated the bands from 36 k-points that symmetry leaves distinct, and misses further points near the edges by about 4 meV.", "Each mass is that of one parabolic band with as many holes and the same conductivity or Seebeck coefficient.", "The values without an axis are for grains of all orientations side by side.", "While one sign of carrier conducts, the coefficient depends on how the relaxation time changes with energy, and not on its length. The second set of values has scattering in proportion to the density of states, which in doped crystals missed measurements by more, nearly always falling short, and sometimes had the wrong sign.", "Doping only moves the Fermi level in the static crystal's bands, which is crude at 10²¹ per cm³. Phonon drag and polarons are left out, and whether the crystal can be so doped or so heated isn't calculated.", "The remaining notes are on the crystal's structure and ground state.", "The gap in r²SCAN is typically 20 to 30% too narrow, by our tests."], "caution": "Some of these results are doubtful; see the notes after them.", "structure": {"cell": {"a": 9.018, "c": 5.25}, "sites": [["Al", "2b", "1/3", "2/3", 0], ["I", "6c", 0.0226, 0.3355, 0.6416], ["O", "6c", 0.0423, 0.2161, 0.8982], ["O", "6c", 0.132, 0.5498, 0.7941], ["O", "6c", 0.1935, 0.7103, 0.2218]], "relaxed_in": "r²SCAN", "starting_structure": "a calculated one from the Materials Project"}, "values": {"net_doping_per_cm3": [1e+18, 1e+19, 1e+20, 1e+21], "seebeck_coefficient_microvolt_per_K": {"300 K": [738, 540, 341, 138], "600 K": [781, 583, 384, 184], "900 K": [824, 626, 427, 231]}, "seebeck_coefficient_with_scattering_by_density_of_states_microvolt_per_K": {"300 K": [729, 530, 333, 144], "600 K": [789, 591, 392, 195], "900 K": [834, 636, 438, 242]}, "seebeck_coefficient_by_axis_microvolt_per_K": {"a": {"300 K": [739, 541, 343, 146], "600 K": [797, 599, 401, 203], "900 K": [832, 634, 435, 237]}, "c": {"300 K": [738, 540, 341, 136], "600 K": [776, 578, 379, 178], "900 K": [822, 623, 425, 229]}}, "conductivity_over_relaxation_time_1e18_per_ohm_m_s": {"300 K": [0.0036, 0.036, 0.36, 3.1], "600 K": [0.0022, 0.022, 0.22, 1.9], "900 K": [0.0016, 0.016, 0.16, 1.5]}, "conductivity_over_relaxation_time_by_axis_1e18_per_ohm_m_s": {"a": {"300 K": [0.0011, 0.011, 0.11, 0.9], "600 K": [0.00071, 0.0071, 0.071, 0.65], "900 K": [0.00056, 0.0056, 0.056, 0.53]}, "c": {"300 K": [0.0087, 0.087, 0.86, 7.4], "600 K": [0.0051, 0.051, 0.51, 4.5], "900 K": [0.0037, 0.037, 0.37, 3.4]}}, "fermi_level_below_the_valence_band_top_eV": {"300 K": [-0.18, -0.12, -0.06, 0.01], "600 K": [-0.4, -0.28, -0.16, -0.03], "900 K": [-0.64, -0.46, -0.28, -0.09]}, "conductivity_mass_in_electron_masses": {"300 K": [7.8, 7.8, 7.9, 9.2], "600 K": [13, 13, 13, 15], "900 K": [17, 17, 18, 19]}, "seebeck_mass_in_electron_masses": {"300 K": [6.7, 6.7, 6.6, 5.4], "600 K": [4.6, 4.6, 4.6, 4.2], "900 K": [4.3, 4.3, 4.3, 4.2]}, "highest_power_factor_over_relaxation_time_1e10_W_per_m_K2_s": {"300 K": 6.7, "600 K": 6.5, "900 K": 7.9}, "doping_at_that_power_factor_per_cm3": {"300 K": 5e+20, "600 K": 9e+20, "900 K": 1e+21}, "seebeck_coefficient_at_that_power_factor_microvolt_per_K": {"300 K": 193, "600 K": 197, "900 K": 231}, "gap_of_these_bands_eV": 4.85}, "ground_state": {"method": "r²SCAN", "program": "dft", "energy_above_hull_meV_per_atom": 0, "magnetic_order": "none"}, "notes_on_the_results": {"notes": ["The holes are so heavy that they may hop rather than move in bands, which the calculation assumes.", "The bands are r²SCAN's, corrected by a fit to HSE06's own levels at 36 k-points. Near the edges the fit misses a point that is left out of it by about 4 meV, on average.", "The bands have a gap of 4.85 eV, against a gap of 3.92 eV in r²SCAN with spin–orbit coupling.", "Within 0.3 eV of their top, the valence bands have maxima at a point near k = (0.23, 0.04, 0.22) (2 valleys, in one spin–orbit branch), at M (one valley, in one spin–orbit branch, 0.02 eV lower), at a point near k = (0, 0, 0.11) (2 valleys, in one spin–orbit branch, 0.10 eV lower), at K (2 valleys, in one spin–orbit branch, 0.12 eV lower) and further off at other points. Here k is in the reciprocal axes of the conventional cell. Valleys with a barrier of under 15 meV between them count as one. Where the coupling parts the spins, a valley that is named for a point may lie beside it.", "The highest power factor is sought among the dopings of 10¹⁷ to 10²¹ per cm³ that give the coefficient the carriers' own sign, and leave the Fermi level within 0.5 eV of the gap. At 900 K it is still rising at one of those limits.", "The remaining notes are on the crystal's structure and ground state.", "An estimate puts this formula's other structure higher. It rests on a stored DFT result in the DFT code's r²SCAN+rVV10, shifted by a fit to the scale of the DFT code's r²SCAN. Only the shift depends on a structure that a learned potential relaxed."]}, "run_times": {"this_property": ["r²SCAN+SOC single point with band energies, 5 runs (26 atoms, 45 k-points): from 14 s (bands at 3 k-points) to 2.0 min (bands at 54 k-points) on 16 vCPUs, summing to 4.7 min.", "Gaussian-process model of a hybrid's correction to the bands, 3 runs: 1 s each on 4 vCPUs (AMD EPYC), summing to 3 s.", "HSE06+SOC single point with band energies, 5 runs (26 atoms, 16 k-points, bands at 6 k-points, light settings): 4.4 to 6.2 min each on 32 vCPUs (Intel Xeon), summing to 26 min.", "BoltzTraP2, band interpolation and Boltzmann transport (26 atoms, 46 bands, 36 irreducible k-points): 8 s on 4 vCPUs (AMD EPYC).", "BoltzTraP2, band interpolation and search for valleys (26 atoms, 46 bands, 36 irreducible k-points): 3 s on 4 vCPUs (AMD EPYC).", "Together these used 15 vCPU-hours."]}}